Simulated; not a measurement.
{"material": "amorphous SiO₂/largely crystalline HfO₂ with an oxide layer of 50% Gd and 50% Y", "family": "dipole layers between amorphous silica and largely crystalline hafnia", "design": {"dopant": "Y", "codopant": "Gd", "share": 50}, "added_cations_1e14_per_cm2": {"Gd": 3.63, "Y": 3.63}, "method": "Learned potentials made this structure. NEP89 quenched the two films, and PET-MAD relaxed them, and then, with every mass set to 25 u, melted the middle of the stack at 5000 K, held it at 3200 K for 4.5 ps, cooled it to 1400 K in 9 ps and then to 100 K, and relaxed it. r²SCAN in VASP at 420 eV (PAW, Γ point, dipole correction) then relaxed it for up to 12 steps, towards 0.12 eV/Å. Atoms tagged 0 stayed where the potentials put them, and those tagged 2 moved as one body. A threshold shift is the vacuum step of a blank, which is the same stack with a layer of HfO₂, less this stack's. The learned potential is poor for open 4f shells, so it melted Y in place of Gd, and only the DFT relaxation tells the two apart. There Gd is trivalent, with its 4f electrons held in the core, so their levels are left out of the gap. Our DFT code has no PAW file of Eu, Gd or Yb with 4f in the core, so VASP calculated these cells. The undoped ones are our DFT code's.", "check_against_measurements": "This method missed its check: for six elements, differences between mean shifts were 0.32 V off, where 0.25 was allowed and predicting no change gives 0.44. That supports a large change's direction, and not its size. The other quantities are unchecked. Measured with Gd alone, in other stacks: about −0.35 V from a cap of unknown dose, though +0.11 V without the gate's silicon overlayer (Caraveo-Frescas et al., Applied Physics Letters, 2012). Measured with Y alone, in other stacks: −0.14 V for 0.1 nm of its oxide, and −0.22 V for 0.7 nm (Zheng et al., IEEE Transactions on Electron Devices, 2022).", "limits": "There is no silicon channel, gate metal or fixed charge, and the layer was put at the interface by hand. The potentials have no explicit long-range electrostatics. PET-MAD's energies favour large dipoles more than r²SCAN's do, so it probably exaggerates differences between layers. The slab's free faces can set its gap. The melt's height is fixed by an assumed volume for each oxide, which the added thickness mostly repeats.", "note": "This is one small glass. Its step scatters from glass to glass by 0.6 to 1.2 V, depending on the layer, so only the mean of many is a prediction. A state's shares are of its weight inside VASP's PAW spheres, and another division would give other shares.", "zero_of_the_shifts": "The blank only adds HfO₂ to HfO₂, which should shift nothing, yet its vacuum step lies 0.26 ± 0.05 V from that of the stack with no layer, for an unknown cause. So the zero of these shifts is unsure by about that much, and those from the blank were mostly more negative than the measured ones.", "threshold_shift_of_all_cells_V": {"mean": -0.5, "standard_error": 0.072, "cells": 128, "mean_from_the_stack_with_no_layer": -0.236}, "r2SCAN": {"vacuum_step_hafnia_less_silica_eV": -0.396, "slab_gap_eV": 4.014, "highest_filled_state_shares": {"O": 0.92, "Si": 0.0, "Hf": 0.05, "Y": 0.01, "Gd": 0.02}, "lowest_empty_state_shares": {"O": 0.27, "Si": 0.12, "Hf": 0.51, "Y": 0.03, "Gd": 0.06}, "threshold_shift_V": -1.306, "largest_force_left_eV_per_angstrom": 0.094, "dopants": {"Gd": {"effective_coordination_number": 5.45, "oxygen_bond_angstrom": 2.271, "share_of_its_oxygens_on_Si": 0.23, "share_of_its_oxygens_on_Hf": 0.86}, "Y": {"effective_coordination_number": 5.07, "oxygen_bond_angstrom": 2.238, "share_of_its_oxygens_on_Si": 0.32, "share_of_its_oxygens_on_Hf": 0.74}}, "Si_O_Si_bridges": 43, "oxygens_on_one_Si": 10, "O_O_bonds": 0}, "structure_from_the_learned_potentials": {"cell_angstrom": [10.5, 10.5, 29.0], "elements": "O O O O O Si Si Si Si O Si Si O O O O O O O O Si Si O O Si Si O O O O Si O O Si Si O O Si O O Si Si Si Si O Si O O O O O O Si Si O O O Si O O O O O Si O O O O O Si O O Hf O Hf Hf Hf Hf O O O O O O O O O O O Hf O O O O O O O O O O O O O O Hf Hf Hf O O O O O Hf Hf Hf O O O O O Hf Hf Hf Hf Hf Hf O Hf O Hf Hf O O O O O Hf Hf O O Hf O O O Y O O Gd O O O Gd Y O Gd O Y O O Gd O O Y O", "tags": "01101001111001001110010101100011110000111111101110000111000000000011100122111121112121122122212112121221121221212121121212212222112211112122211211111111111111111111", "positions_angstrom": [[1.5, 6.109, 8.495], [0.668, 3.922, 13.712], [1.145, 1.026, 14.384], [9.453, 1.032, 5.168], [3.327, 6.512, 15.991], [4.208, 8.184, 6.173], [9.647, 2.476, 5.963], [10.436, 7.888, 14.194], [1.232, 6.702, 11.663], [4.023, 9.529, 10.601], [7.792, 4.716, 9.416], [3.072, 6.487, 8.362], [7.533, 4.379, 7.864], [9.585, 8.904, 13.262], [8.498, 3.562, 5.55], [2.8, 2.696, 7.487], [1.94, 1.424, 9.63], [0.258, 2.947, 11.001], [0.639, 6.781, 13.192], [9.347, 2.106, 7.526], [7.524, 4.675, 6.278], [1.158, 3.636, 12.19], [7.769, 8.031, 7.607], [7.02, 3.796, 14.507], [6.704, 9.218, 7.637], [10.47, 6.492, 8.859], [0.968, 8.533, 15.184], [3.265, 4.152, 5.403], [8.193, 6.123, 5.894], [9.105, 8.671, 5.367], [0.508, 1.411, 10.42], [5.864, 2.621, 12.439], [9.73, 0.752, 9.601], [6.957, 2.158, 11.287], [9.963, 10.041, 5.68], [0.976, 9.902, 5.16], [5.645, 8.907, 6.452], [2.952, 1.328, 8.352], [6.123, 0.909, 10.587], [0.822, 0.576, 11.844], [6.328, 6.284, 11.624], [3.881, 7.938, 10.934], [2.024, 1.034, 12.992], [5.758, 3.841, 13.539], [9.317, 5.401, 9.282], [2.338, 2.895, 5.931], [8.319, 1.682, 11.912], [3.716, 6.81, 9.79], [6.786, 5.796, 10.135], [3.351, 7.867, 7.526], [0.69, 3.065, 5.798], [9.98, 10.101, 7.302], [4.397, 5.188, 6.041], [5.164, 10.39, 9.793], [5.992, 9.192, 9.084], [5.636, 5.164, 12.573], [5.934, 4.643, 5.838], [2.359, 10.478, 5.775], [3.961, 5.355, 7.61], [3.424, 9.337, 5.353], [2.252, 0.192, 7.407], [2.692, 1.472, 5.181], [4.458, 0.77, 8.616], [8.807, 7.499, 6.5], [10.143, 7.243, 7.363], [4.354, 6.725, 5.426], [0.293, 7.133, 10.396], [7.422, 3.34, 10.216], [4.387, 3.866, 14.491], [9.003, 0.622, 8.083], [7.481, 0.161, 7.654], [5.253, 7.52, 11.669], [3.986, 4.99, 23.411], [5.136, 3.24, 23.836], [2.89, 8.512, 19.67], [4.197, 3.137, 16.627], [7.623, 8.157, 13.825], [0.075, 1.033, 19.3], [10.385, 3.249, 23.84], [3.963, 7.199, 18.565], [6.235, 6.21, 17.06], [7.455, 1.274, 17.769], [2.693, 3.247, 23.787], [5.514, 1.522, 15.733], [5.456, 4.991, 22.022], [9.243, 2.576, 19.648], [9.379, 6.607, 20.196], [5.455, 8.492, 22.019], [10.382, 10.248, 23.835], [10.392, 7.777, 18.93], [7.94, 10.247, 23.785], [7.982, 8.496, 21.828], [5.456, 1.494, 22.017], [7.946, 5.002, 18.502], [2.691, 10.244, 23.782], [3.973, 10.136, 19.376], [5.195, 1.894, 19.362], [2.735, 1.499, 21.827], [0.192, 6.175, 17.639], [2.733, 8.498, 21.823], [0.543, 1.088, 17.393], [5.133, 10.243, 23.832], [5.13, 6.741, 23.834], [1.624, 8.703, 18.094], [8.909, 4.652, 20.073], [1.321, 10.249, 22.309], [7.255, 1.706, 19.673], [7.984, 4.995, 21.83], [10.381, 6.745, 23.836], [7.198, 10.055, 13.526], [7.939, 6.749, 23.785], [4.07, 9.568, 16.199], [6.574, 3.243, 22.31], [3.232, 1.502, 19.701], [1.324, 3.249, 22.311], [5.928, 8.121, 14.882], [1.604, 10.417, 20.188], [7.985, 1.498, 21.829], [1.508, 2.597, 19.853], [7.943, 3.246, 23.787], [4.923, 7.662, 16.666], [3.983, 8.492, 23.408], [9.234, 8.496, 23.413], [5.898, 5.13, 18.711], [6.57, 6.743, 22.311], [9.237, 4.995, 23.414], [2.689, 6.748, 23.778], [3.989, 1.493, 23.411], [1.545, 6.949, 20.067], [7.512, 2.582, 16.09], [6.572, 10.244, 22.31], [0.205, 8.498, 22.023], [9.082, 3.812, 16.424], [3.991, 4.369, 18.313], [6.789, 10.272, 20.172], [2.239, 3.977, 16.194], [9.237, 1.498, 23.414], [7.477, 8.432, 19.467], [0.207, 1.502, 22.024], [2.734, 4.993, 21.825], [1.319, 6.747, 22.307], [6.074, 3.609, 17.234], [9.539, 9.726, 19.456], [0.205, 4.997, 22.021], [2.334, 5.765, 17.911], [8.946, 1.503, 15.184], [2.537, 7.679, 11.821], [1.885, 10.07, 16.359], [1.719, 5.111, 11.655], [3.322, 1.552, 17.521], [9.115, 7.186, 14.912], [5.358, 0.275, 17.736], [9.281, 0.558, 13.337], [7.614, 6.906, 12.342], [2.601, 5.197, 14.454], [2.387, 2.561, 12.449], [5.155, 10.354, 14.326], [8.616, 7.83, 17.929], [6.492, 6.736, 20.1], [8.643, 5.966, 16.713], [6.131, 8.776, 17.973], [6.86, 3.636, 20.226], [0.284, 2.699, 15.752], [3.335, 0.174, 13.228]]}, "structure_after_r2SCAN": {"cell_angstrom": [10.5, 10.5, 29.0], "elements": "O O O O O Si Si Si Si O Si Si O O O O O O O O Si Si O O Si Si O O O O Si O O Si Si O O Si O O Si Si Si Si O Si O O O O O O Si Si O O O Si O O O O O Si O O O O O Si O O Hf O Hf Hf Hf Hf O O O O O O O O O O O Hf O O O O O O O O O O O O O O Hf Hf Hf O O O O O Hf Hf Hf O O O O O Hf Hf Hf Hf Hf Hf O Hf O Hf Hf O O O O O Hf Hf O O Hf O O O Y O O Gd O O O Gd Y O Gd O Y O O Gd O O Y O", "tags": "01101001111001001110010101100011110000111111101110000111000000000011100122111121112121122122212112121221121221212121121212212222112211112122211211111111111111111111", "positions_angstrom": [[1.5, 6.109, 8.495], [0.566, 4.012, 13.556], [1.166, 1.196, 14.282], [9.453, 1.032, 5.168], [3.327, 6.645, 15.759], [4.208, 8.184, 6.173], [9.647, 2.476, 5.963], [10.411, 8.057, 13.986], [1.211, 6.789, 11.589], [4.033, 9.576, 10.588], [7.774, 4.772, 9.4], [3.072, 6.487, 8.362], [7.533, 4.379, 7.864], [9.58, 8.972, 12.936], [8.498, 3.562, 5.55], [2.8, 2.696, 7.487], [1.934, 1.432, 9.603], [0.244, 3.025, 10.851], [0.626, 6.852, 13.112], [9.347, 2.106, 7.526], [7.524, 4.675, 6.278], [1.1, 3.736, 12.059], [7.769, 8.031, 7.607], [7.03, 4.003, 14.363], [6.704, 9.218, 7.637], [10.469, 6.516, 8.849], [0.924, 8.803, 14.918], [3.265, 4.152, 5.403], [8.193, 6.123, 5.894], [9.105, 8.671, 5.367], [0.492, 1.464, 10.366], [5.875, 2.619, 12.421], [9.724, 0.753, 9.584], [6.969, 2.208, 11.256], [9.963, 10.041, 5.68], [0.976, 9.902, 5.16], [5.645, 8.907, 6.452], [2.952, 1.328, 8.352], [6.162, 0.947, 10.544], [0.824, 0.673, 11.793], [6.301, 6.304, 11.515], [3.886, 7.986, 10.904], [2.032, 1.184, 12.898], [5.745, 3.918, 13.427], [9.309, 5.436, 9.276], [2.338, 2.895, 5.931], [8.372, 1.785, 11.819], [3.724, 6.837, 9.778], [6.736, 5.886, 10.0], [3.351, 7.867, 7.526], [0.69, 3.065, 5.798], [9.98, 10.101, 7.302], [4.397, 5.188, 6.041], [5.188, 10.419, 9.789], [5.998, 9.201, 9.085], [5.537, 5.16, 12.371], [5.934, 4.643, 5.838], [2.359, 10.478, 5.775], [3.961, 5.355, 7.61], [3.424, 9.337, 5.353], [2.252, 0.192, 7.407], [2.692, 1.472, 5.181], [4.458, 0.77, 8.616], [8.807, 7.499, 6.5], [10.143, 7.243, 7.363], [4.354, 6.725, 5.426], [0.276, 7.242, 10.33], [7.366, 3.433, 10.22], [4.387, 3.944, 14.369], [9.003, 0.622, 8.083], [7.481, 0.161, 7.654], [5.273, 7.584, 11.622], [4.005, 5.1, 23.126], [5.155, 3.349, 23.551], [2.887, 8.614, 19.416], [4.209, 3.247, 16.464], [7.613, 8.257, 13.576], [0.053, 1.157, 19.112], [10.405, 3.359, 23.555], [3.962, 7.322, 18.322], [6.185, 6.271, 16.835], [7.489, 1.387, 17.547], [2.713, 3.357, 23.502], [5.551, 1.653, 15.514], [5.475, 5.1, 21.737], [9.228, 2.711, 19.408], [9.381, 6.75, 19.943], [5.474, 8.602, 21.735], [10.401, 10.358, 23.55], [10.396, 7.872, 18.638], [7.959, 10.356, 23.5], [8.001, 8.606, 21.543], [5.476, 1.604, 21.732], [7.926, 5.157, 18.298], [2.71, 10.354, 23.498], [3.954, 10.236, 19.127], [5.171, 2.013, 19.117], [2.754, 1.609, 21.543], [0.173, 6.254, 17.397], [2.752, 8.608, 21.538], [0.534, 1.23, 17.229], [5.152, 10.353, 23.548], [5.15, 6.851, 23.55], [1.624, 8.783, 17.842], [8.948, 4.798, 19.811], [1.34, 10.359, 22.025], [7.259, 1.833, 19.43], [8.003, 5.105, 21.545], [10.401, 6.855, 23.551], [7.207, 10.154, 13.298], [7.958, 6.859, 23.501], [4.132, 9.659, 15.965], [6.594, 3.353, 22.025], [3.22, 1.606, 19.448], [1.343, 3.359, 22.027], [5.997, 8.19, 14.695], [1.598, 10.533, 19.925], [8.005, 1.608, 21.544], [1.507, 2.726, 19.624], [7.962, 3.356, 23.502], [4.94, 7.759, 16.452], [4.003, 8.602, 23.123], [9.253, 8.606, 23.128], [5.897, 5.231, 18.522], [6.589, 6.852, 22.026], [9.256, 5.105, 23.129], [2.709, 6.858, 23.494], [4.008, 1.602, 23.126], [1.544, 7.058, 19.802], [7.504, 2.686, 15.902], [6.591, 10.354, 22.025], [0.224, 8.608, 21.738], [9.055, 3.897, 16.289], [3.99, 4.49, 18.095], [6.788, 10.389, 19.888], [2.242, 4.093, 16.009], [9.257, 1.608, 23.13], [7.521, 8.546, 19.237], [0.226, 1.611, 21.739], [2.754, 5.102, 21.541], [1.338, 6.856, 22.022], [6.09, 3.699, 17.062], [9.534, 9.84, 19.209], [0.224, 5.107, 21.736], [2.33, 5.881, 17.692], [8.937, 1.622, 15.016], [2.533, 7.74, 11.771], [1.941, 10.25, 16.181], [1.68, 5.204, 11.527], [3.307, 1.647, 17.268], [9.086, 7.424, 14.734], [5.403, 0.351, 17.532], [9.312, 0.624, 13.226], [7.615, 6.829, 12.247], [2.595, 5.303, 14.252], [2.365, 2.705, 12.326], [5.194, 10.483, 14.133], [8.623, 7.937, 17.686], [6.506, 6.855, 19.851], [8.533, 6.064, 16.434], [6.165, 8.834, 17.741], [6.84, 3.742, 19.966], [0.275, 2.836, 15.633], [3.348, 0.329, 13.094]]}, "run_times": ["melt and quench of 2 cells with the learned potential PET-MAD, 64 runs (164 atoms): 1,919 to 4,267 s each on 4 vCPUs (AMD EPYC, Intel Xeon).", "r²SCAN relaxation in VASP, 128 runs (164 atoms): 941 to 3,904 s each on 16 vCPUs (AMD EPYC, Intel Xeon).", "HSE06 single point in VASP, 4 runs (164 atoms): 1,253 to 2,311 s each on 16 vCPUs (AMD EPYC, Intel Xeon)."]}